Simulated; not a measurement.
{"formula": "SrNi2TeO6", "space_group": "R3", "property": "Bader charges", "method": {"name": "r²SCAN+U (U = 2.4 eV on Ni), with Bader's analysis of the density", "program": "our DFT code", "known_error": "In our tests on over 100 crystals, our DFT code's and VASP's mean charges of an element differed by 0.01 e in the median, and by about 0.3 e at most, in perchlorates, where our DFT code's match a calculation with all the electrons."}, "notes": ["A Bader charge is not an oxidation state: in a salt it's usually smaller, and in an alloy it also counts how the atoms share the space.", "Our own script averages the atoms' charges, and gives any maximum of the density on a bond between two like atoms of a non-metal or metalloid to those atoms.", "The values leave out spin–orbit coupling.", "The remaining notes are on the crystal's structure and ground state.", "In our tests on oxides of divalent Mn or Ni, the gap in r²SCAN with a U was mostly too narrow, by up to 1.8 eV.", "r²SCAN+U can choose the wrong magnetic order, or give one to a crystal that really has none."], "values": {"mean_charges_e": {"Sr": 1.64, "Ni": 1.32, "Te": 3.34, "O": -1.27}, "mean_basin_volumes_Å3": {"Sr": 15.6, "Ni": 9.4, "Te": 9.1, "O": 12.7}}, "structure": {"cell": {"a": 5.341, "c": 14.551}, "sites": [["Sr", "3a", 0, 0, 0], ["Ni", "3a", 0, 0, 0.2124], ["Ni", "3a", 0, 0, 0.7237], ["Te", "3a", 0, 0, 0.5262], ["O", "9b", 0.0016, 0.6808, 0.462], ["O", "9b", 0.1, 0.3633, 0.281]], "relaxed_in": "r²SCAN+U (U = 2.4 eV on Ni)", "starting_structure": "a calculated one from the Open Quantum Materials Database"}, "ground_state": {"method": "r²SCAN+U", "program": "our DFT code", "energy_above_hull_meV_per_atom": 67, "magnetic_order": "ferrimagnetic"}, "notes_on_the_results": {"notes": ["The remaining notes are on the crystal's structure and ground state.", "The crystal lies 67 meV per atom above another structure of this formula, one from our own calculations in space group C2/m.", "Its opposed Ni moments are equal, as in an antiferromagnet, and it counts as ferrimagnetic only because no symmetry relates their sites."]}, "run_times": {"this_property": ["Our DFT code, r²SCAN+U single point with Bader charges (10 atoms, 7×7×7 k-mesh, spin-polarised): 80 s on 4 vCPUs (AMD EPYC)."]}}